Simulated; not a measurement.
{"formula": "NaCu2MnCl6", "space_group": "C2/c", "property": "Bader charges", "method": {"name": "r²SCAN+U (U = 1.7 eV on Mn), with Bader's analysis of the density", "program": "our DFT code", "known_error": "In our tests on over 100 crystals, our DFT code's and VASP's mean charges of an element differed by 0.01 e in the median, and by about 0.3 e at most, in perchlorates, where our DFT code's match a calculation with all the electrons."}, "notes": ["Sites are numbered by element in the order of the structure's list, and are given only where an element's atoms differ by 0.05 e or more.", "A Bader charge is not an oxidation state: in a salt it's usually smaller, and in an alloy it also counts how the atoms share the space.", "Our own script averages the atoms' charges, and gives any maximum of the density on a bond between two like atoms of a non-metal or metalloid to those atoms.", "Electrons between the atoms, as in an electride, count as an atom's unless the density has a maximum there.", "The remaining notes are on the crystal's structure and ground state.", "r²SCAN binds monovalent Cu in halides too weakly against divalent Cu and the metal, by 0.3 to 0.5 eV for each Cu atom in our tests against measurement. So it makes the real CuCl, CuBr and CuI unstable, and halides with less Cu too stable.", "r²SCAN+U can choose the wrong magnetic order, or give one to a crystal that really has none."], "caution": "The crystal's structure or ground state is in some doubt; see the notes after the results.", "values": {"mean_charges_e": {"Na": 0.88, "Cu": 0.85, "Mn": 1.48, "Cl": -0.68}, "charges_of_unlike_sites_e": {"Cl1": -0.68, "Cl2": -0.72, "Cl3": -0.63}, "mean_basin_volumes_Å3": {"Na": 8.9, "Cu": 13.9, "Mn": 11.3, "Cl": 29.1}}, "structure": {"cell": {"a": 11.882, "b": 11.583, "c": 6.549, "beta": 99.02}, "sites": [["Na", "4e", 0, 0.0873, 0.25], ["Cu", "8f", 0.1786, 0.4144, 0.296], ["Mn", "4e", 0, 0.7365, 0.25], ["Cl", "8f", 0.116, 0.2612, 0.0938], ["Cl", "8f", 0.1243, 0.1003, 0.6392], ["Cl", "8f", 0.1326, 0.4158, 0.6212]], "relaxed_in": "r²SCAN+U (U = 1.7 eV on Mn)", "starting_structure": "a calculated one from the Alexandria database"}, "ground_state": {"method": "r²SCAN+U", "program": "our DFT code", "energy_above_hull_meV_per_atom": 34, "magnetic_order": "ferrimagnetic"}, "notes_on_the_results": {"notes": ["The remaining notes are on the crystal's structure and ground state.", "The crystal comes out as a metal with its U, which suits insulators: a U favours moments, and an order of charges or orbitals that would open a gap can be missed."]}, "run_times": {"this_property": ["Our DFT code, r²SCAN+U single point with Bader charges (20 atoms, 256 k-points, spin-polarised): 2.6 min on 16 vCPUs (Intel Xeon)."]}}